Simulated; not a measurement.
{"formula": "Y2H2Br3Cl", "space_group": "P3m1", "property": "band gap", "method": {"name": "HSE06, without phonons or spin–orbit coupling, but for the values that name the coupling", "program": "dft"}, "notes": ["HSE06's band edges were sought on its k-mesh, at points where the ground state's bands lie at or near their edges, and where its own levels pointed to a narrower gap. So a place that symmetry doesn't fix is usually taken from those bands, and is only rough.", "Coordinates of k are in the reciprocal axes of the conventional cell."], "structure": {"cell": {"a": 3.795, "c": 13.732}, "sites": [["Y", "1a", 0, 0, 0], ["Y", "1a", 0, 0, 0.4883], ["H", "1b", "1/3", "2/3", 0.4896], ["H", "1c", "2/3", "1/3", 0.9999], ["Br", "1b", "1/3", "2/3", 0.1395], ["Br", "1b", "1/3", "2/3", 0.8604], ["Br", "1c", "2/3", "1/3", 0.6284], ["Cl", "1c", "2/3", "1/3", 0.363]], "relaxed_in": "r²SCAN+rVV10", "starting_structure": "a calculated one from the Open Quantum Materials Database"}, "values": {"band_gap_eV": 4.74, "gap_type": "indirect", "valence_top_at": "Γ", "conduction_bottom_at": "near k = (0.15, 0, 0)", "least_direct_gap_eV": 4.8, "least_direct_gap_at": "Γ", "band_gap_with_spin_orbit_eV": 4.7}, "ground_state": {"method": "r²SCAN+rVV10", "program": "dft", "energy_above_hull_meV_per_atom": 1, "band_gap_eV": 4.13, "magnetic_order": "none"}, "notes_on_the_results": {"notes": ["At their nearest, the two edges' k-points lie 0.29 Å⁻¹ apart.", "The gap with spin–orbit coupling is HSE06's, less the 0.04 eV that the coupling takes from the gap in r²SCAN on this structure."], "on_the_method": {"known_error": "In our tests on ten ionic halides to which it gave 4 to 6 eV, HSE06 was 1.1 to 2.6 eV narrower than the measured band gap."}}, "run_times": {"this_property": ["HSE06 single point with band energies (8 atoms, 36 k-points, bands at 2 k-points): 11 s on 16 vCPUs (AMD EPYC).", "r²SCAN single point, 2 runs (8 atoms): 5 s (72 k-points) and 11 s (300 k-points) on 4 vCPUs (AMD EPYC).", "r²SCAN single point with band energies, 4 runs (8 atoms, 72 k-points): from 7 s (bands at 21 k-points) to 11 s (bands at 74 k-points) on 4 vCPUs (AMD EPYC), summing to 33 s.", "r²SCAN+SOC single point with band energies (8 atoms, 72 k-points, with a search for the band edges over many further k-points): 13 s on 16 vCPUs (AMD EPYC).", "Together these used 9.7 vCPU-minutes.", "Of these, the runs added for a study of the band edges with spin–orbit coupling (methods run: r²SCAN, r²SCAN+SOC) used 6.7 vCPU-minutes.", "A calculation may also rest on runs that weren't added for it."]}}